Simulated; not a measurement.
{"formula": "Cu5Zn4Ga", "space_group": "P4/mmm", "property": "optical response and colour of a metal", "method": {"name": "r²SCAN", "program": "dft", "known_error": "In our tests on 21 metals, its reflectance near 633 nm missed the measured one by 4 percentage points in the median, but by 19 to 28 in copper, TiN and AuAl₂, and in an earlier test by 38 in VN."}, "notes": ["The spectrum is that of independent particles, without local fields or spin–orbit coupling. The free electrons' damping isn't calculated, but taken as 0.1 eV. The transitions between bands are smeared by 0.1 eV, and their lifetimes, which would smooth peaks and dips, are left out.", "A reflectance is a flat surface's at normal incidence, and the colour is that of its mirror reflection in daylight. They and ε are means over polarisations. The film is free-standing and has that mean ε, and the sunlight is AM1.5G. The sphere is far smaller than the wavelength, and a value for a range is a mean over photon energy.", "r²SCAN puts the filled d bands of Cu too high, so any transitions from them begin too low, in a true metal by some tenths of an eV.", "The lowest plasmon is taken as the first energy at which ε₁ rises through zero with an ε₂ under 2, or under 5 if that zero is sharp. The strongest peak of energy loss can lie far higher. Over 8 eV ε₁ often grazes zero, so the plasmon can be many eV wide, and another zero could have counted. Its energy hasn't been tested against measurement."], "values": {"unscreened_plasma_energy_of_free_electrons_eV": 8.63, "least_unscreened_plasma_energy_over_polarisations_eV": 8.09, "polarisation_of_plasmon_and_onset": "none, as they are those of the mean ε", "lowest_plasmon_eV": 13.7, "interband_onset_eV": null, "reflectance_percent": {"450 nm": 57, "550 nm": 57, "633 nm": 64, "650 nm": 70}, "permittivity_at_633_nm": {"ε1": -8.0, "ε2": 8.6}, "interband_ε2": {"0.5 eV": 39, "0.75 eV": 11, "1 eV": 7.9, "1.25 eV": 3.7, "1.5 eV": 5.1, "2 eV": 8.6, "3 eV": 12, "5 eV": 5.6}, "plasmonic_quality_−ε1/ε2_at_633_nm": 0.94, "colour_CIELAB": {"L*": 81, "a*": 3, "b*": 1, "C*": 3}, "sunlight_absorbed_by_an_opaque_piece_percent": 22, "daylight_through_a_10_nm_film_percent": 33, "width_of_hyperbolic_range_eV": 0.0, "absorption_of_a_small_sphere_in_water_um2_per_um3": {"400 to 700 nm": 20, "700 to 1350 nm": 1.6}, "mean_interband_ε2_from_800_to_2500_nm": 9.9}, "structure": {"cell": {"a": 2.923, "c": 14.724}, "sites": [["Cu", "1a", 0, 0, 0], ["Cu", "2g", 0, 0, 0.1983], ["Cu", "2g", 0, 0, 0.3973], ["Zn", "2h", 0.5, 0.5, 0.0989], ["Zn", "2h", 0.5, 0.5, 0.2961], ["Ga", "1d", 0.5, 0.5, 0.5]], "relaxed_in": "r²SCAN", "starting_structure": "a calculated one from the Alexandria database"}, "ground_state": {"method": "r²SCAN", "program": "dft", "energy_above_hull_meV_per_atom": 27, "magnetic_order": "none"}, "notes_on_the_results": {"notes": ["The free electrons' plasma energy is 8.63 eV (8.9 across c and 8.1 along c). With the transitions between bands, the lowest plasmon lies at 13.70 eV, where the mean ε₁ rises through zero and ε₂, with the free electrons' part, is 0.96.", "Up to 8 eV, the mean ε₂ of the transitions between bands has a local peak of 13 at 2.6 eV. It is already over 1 at 0.3 eV, the lowest energy that is looked at, so no onset is given. A clear window, in which it stays under 1 just above the plasmon, is looked for only where the plasmon lies under 5 eV.", "At 633 nm, by axis, ε is −9.7 + 9.1i across c and −4.7 + 7.5i along c. Depending on the polarisation, it reflects 68% across c and 55% along c, a contrast of 13 points.", "The absorption of a small sphere of it in water has no strong, clear peak between 0.5 and 5 eV, but rises to 96 μm² per μm³ by 5 eV. The sphere's plasmon needs ε₁ near −3.5 and a small ε₂."]}, "run_times": {"this_property": ["r²SCAN single point with independent-particle optics (10 atoms, 484 k-points, 242-point k-mesh for the optics, 121 bands, k·p interpolation between the k-points): 1.8 min on 4 vCPUs (AMD EPYC)."]}}